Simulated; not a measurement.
{"fragment": "Ir", "formula": "Ir", "covered_by": "Si*, 26 in the cell, or 16.5 a nm²", "face": "IrSi(011)", "about": "Part of a network of reactions for the thermal atomic layer deposition of IrSi on itself. The slab was cut from the crystal at rev-vdW-DF2's lattice (a = 5.556, b = 3.295, c = 6.265 Å), and is 7.4 Å thick, with its lowest 50% of atoms held and Si outermost. In rev-vdW-DF2 it had the lowest surface energy, by only 1 to 3%, of 38 endings of 9 low-index faces that aren't polar, each in its smallest cell, at chemical potentials midway between those of the film's equilibria with its two neighbouring solids. In rev-vdW-DF2's tests of this slab with Cl, CO and an adatom, a finer k-mesh than the energies' moved an energy of adsorption by up to 0.03 eV (1.6%), and more held layers by 0.07 eV (4.1%), where the percentages are of those energies' mean size.", "method": "Plane-wave PAW DFT in our DFT code. rev-vdW-DF2 made the structures and vibrations, from starts that learned potentials proposed, and r²SCAN+rVV10, optB88-vdW and RPBE are single points on those structures. optB88-vdW is close kin to rev-vdW-DF2, so their agreement shows little. RPBE has no dispersion, so it binds large fragments too weakly, to the slab and to each other. A star marks what is adsorbed. Energies are electronic, with no zero-point energy unless they say so. PET-MAD ran with D3 dispersion. The slab is Ir48Si48, with its lowest 48 atoms held, in a cell of 1.57 nm² by 25 Å, with a dipole correction. Its k-mesh is 2×2 shifted for structures and 2×2 shifted for energies, which are extrapolated from a Gaussian smearing of 0.2 eV. Each energy had a search for lower electronic states. rev-vdW-DF2's also tested for a magnet, and the other methods have spin only where it found one. In a bond or a structure the slab's atoms are marked (s) and the layer's (l), and z is from the slab's highest atom under the layer alone. Atoms count as bonded within 1.22 times the sum of their covalent radii plus 0.1 Å, and hollows of different stacking aren't told apart. Wavenumbers are with the slab held still, so by the reduced mass the stretch of a bond to one of its atoms is too low, by up to about half where that atom is much the lighter. The layer is held still too, so the stretch of a heavy atom's bond to one of its light atoms can be several times too low. The layer serves as the surface. Its atoms stay near their places in the lowest arrangement found in which all touch the slab, and none of the slab's moves by over about 1.8 Å. Each energy is taken against that layer alone. Whatever the equation names is added to the whole layer. Whether such a layer would form, or last at a process's temperature, isn't tested here.", "the_layer_alone_in_rev-vdW-DF2": {"copies_by_their_bonds": {"Si to 1 Si": 8, "Si to 1 Ir and 1 Si": 7, "Si to 2 Ir and 1 Si": 5, "Si to 1 Ir and 2 Si": 4, "Si to 2 Ir": 1, "no bond to the slab": 1}, "contacts_of_bonding_length_between_copies": {"Si–Si": 40}}, "known_errors": ["Against 9 binding energies of H, O and small molecules on Ru, Rh and Ir, derived from measurements, the mean absolute error was 0.33 eV (29% of the mean size) in rev-vdW-DF2, 0.49 (43%) in r²SCAN+rVV10, 0.33 (29%) in optB88-vdW and 0.29 (25%) in RPBE. In rev-vdW-DF2, all of them were too strong. RPBE's error is mostly that of NH₃ and two alkanes, which it binds too weakly or not at all. In rev-vdW-DF2, 7 differences between them of over 0.2 eV (0.61 on average) were 25% off, and 100% had the right sign. So rev-vdW-DF2 missed our pass mark (0.2 eV and 25%, with differences under 50% off and 85% right in sign). Trends between faces are barely tested. No measured case had a halogen, a precursor or a large ligand, or was on Mo or a compound.", "That check is of clean faces. Among spectators only two values were checked, water's binding among O on Ru and CO's barrier to burning among O on Rh (with 0.44 of a layer, against the measured 0.5), and the mean absolute error was 0.18 eV (20% of the mean size) in rev-vdW-DF2, 0.33 (37%) in r²SCAN+rVV10, 0.18 (21%) in optB88-vdW and 0.27 (30%) in RPBE. These are too few for a pass.", "A lower arrangement may exist. A fragment that is no step's reactant has seldom had such a start.", "Of 161 random states and tops on covered faces, a search twice as long from another seed found one lower by over 0.1 eV for 29 (18%), by 1.12 eV at most, and only a higher one for 25. It found one for 1 of the 2 that had none.", "In 14 random cases with no spin in the narrower cells, VASP's r²SCAN+rVV10 gave the saddles' heights over their two ends within 0.008 eV of this program's on average (1.0% of their mean size), and 0.04 eV at worst."], "search": "The learned potential PET-MAD relaxed 32 starts. Another learned potential relaxed the lowest again, with more starts. DFT relaxed 2 of the proposed structures.", "reaction": "Ir(solid) → Ir*", "its_energy_eV": {"covered": {"rev-vdW-DF2": -1.18, "r²SCAN+rVV10": -1.1, "optB88-vdW": -1.4, "RPBE": -1.17, "range": "0.30 eV, 25% of their mean size (0.30 eV without RPBE)", "signs": "agree"}, "clean": {"rev-vdW-DF2": 1.2, "r²SCAN+rVV10": 1.33, "optB88-vdW": 1.1, "RPBE": 1.08}}, "rise_from_the_clean_face_eV": {"rev-vdW-DF2": -2.38, "r²SCAN+rVV10": -2.43, "optB88-vdW": -2.49, "RPBE": -2.25, "range": "0.24 eV, 10% of their mean size (0.11 eV without RPBE)", "signs": "agree"}, "in_rev-vdW-DF2": {"bonded": "Ir to 6 Si", "bonded_on_the_clean_face": "Ir to 4 Ir and 2 Si", "bonds_to_the_slab_Å": {"Ir1–Si(l)": [2.27, 2.35, 2.36, 2.39, 2.47], "Ir1–Si(s)": [2.8]}, "bader_charge_e": -1.63, "work_function_eV": {"the_layer_alone": 4.77, "with_it": 4.72}, "wavenumbers_cm-1": "113 155 166", "structure_Å": "Ir1 0.00 0.00 2.05; Si(s) -1.75 0.78 0.01; Si(l) 0.04 2.35 2.51; Si(l) 2.00 0.45 1.08; Si(l) -2.28 0.84 2.48; Si(l) -0.52 -1.96 0.88; Si(l) 1.03 -1.83 3.13"}, "doubts": ["Some of these results are doubtful; see the notes after them."], "notes_on_the_results": {"doubts": ["Ir* moves distant atoms of the slab or the layer by up to 0.57 Å, so its energy may include a change of the face itself."]}, "run_times": ["a search for a fragment's layers with the learned potential PET-MAD (132 atoms): 5,184 s on 16 vCPUs (AMD EPYC).", "anneals by molecular dynamics, and relaxations with a learned potential, and not DFT (122 atoms): 131 s on one shared H100.", "relaxations with a learned potential, and not DFT, 2 runs (122 to 123 atoms): 2 to 6 s each on one shared H100.", "rev-vdW-DF2 relaxation of a slab in our DFT code, 7 runs (122 to 123 atoms): 111 to 347 s each on 16 vCPUs (AMD EPYC, Intel Xeon).", "rev-vdW-DF2 single point on a slab in our DFT code, with a search for lower electronic states, 4 runs (122 to 123 atoms): 49 to 812 s each on 16 vCPUs (AMD EPYC, Intel Xeon).", "a search for a fragment's poses with the learned potential PET-MAD (123 atoms): 146 s on 16 vCPUs (Intel Xeon).", "r²SCAN+rVV10 single point on a slab in our DFT code, with a search for lower electronic states, 2 runs (122 to 123 atoms): 200 to 222 s each on 16 vCPUs (AMD EPYC).", "optB88-vdW single point on a slab in our DFT code, with a search for lower electronic states, 2 runs (122 to 123 atoms): 39 to 74 s each on 16 vCPUs (AMD EPYC, Intel Xeon).", "RPBE single point on a slab in our DFT code, with a search for lower electronic states, 2 runs (122 to 123 atoms): 44 to 48 s each on 16 vCPUs (AMD EPYC, Intel Xeon).", "rev-vdW-DF2 force constants of an adsorbate by finite differences in our DFT code (123 atoms): 204 s on 16 vCPUs (Intel Xeon)."]}